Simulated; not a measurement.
{"formula": "C5H3BrN2S", "space_group": "P2_1/c", "property": "effective masses", "method": {"name": "r²SCAN+rVV10 without spin–orbit coupling or phonons, as the bare bands' conductivity masses, averaged over each edge's carriers at 300 K", "program": "The DFT code and BoltzTraP2 26.3.1"}, "notes": ["A carrier's mass is the harmonic mean over directions.", "The distance to the next band is the least at one k-point, among the states within 0.1 eV of the edge.", "Coordinates of k are in the reciprocal axes of the conventional cell.", "The remaining notes are on the crystal's structure and ground state.", "In a crystal of molecules, the gap in r²SCAN+rVV10 was typically 35 to 45% narrower than by G₀W₀ in our tests."], "caution": "Some of these results are doubtful; see the notes after them.", "structure": {"cell": {"a": 3.827, "b": 16.929, "c": 10.028, "beta": 111.58}, "sites": [["C", "4e", 0.0738, 0.2307, 0.3712], ["C", "4e", 0.1382, 0.6512, 0.6131], ["C", "4e", 0.1424, 0.6659, 0.7498], ["C", "4e", 0.262, 0.5751, 0.5931], ["C", "4e", 0.3572, 0.5338, 0.7186], ["H", "4e", 0.0295, 0.2304, 0.0682], ["H", "4e", 0.1892, 0.1726, 0.4038], ["H", "4e", 0.2779, 0.5517, 0.4954], ["N", "4e", 0.0036, 0.2186, 0.9634], ["N", "4e", 0.0097, 0.7395, 0.7599], ["S", "4e", 0.3032, 0.5851, 0.8603], ["Br", "4e", 0.4655, 0.5703, 0.2527]], "relaxed_in": "r²SCAN+rVV10", "starting_structure": "a measured one from the Crystallography Open Database"}, "values": {"electron_mass_mₑ": 3.6, "electron_masses_by_direction_mₑ": {"along b": 2.4, "at 10° from a": 4.0, "at 10° from the normal to the ab plane": 6.5}, "electron_density_of_states_mass_mₑ": 7.3, "effective_density_of_conduction_states_at_300_K_per_cm3": 4.9e+20, "conduction_bottom_at": "near k = (0.48, 0.26, −0.31)", "distance_to_the_next_conduction_band_eV": 0.0, "hole_mass_mₑ": 8.5, "hole_masses_by_direction_mₑ": {"along b": 4.1, "at 33° from the normal to the bc plane": 12, "at 15° from [10−1]": 46}, "hole_density_of_states_mass_mₑ": 11, "effective_density_of_valence_states_at_300_K_per_cm3": 9e+20, "valence_top_at": "near k = (0.32, 0, −0.6)", "distance_to_the_next_valence_band_eV": 0.0}, "ground_state": {"method": "r²SCAN+rVV10", "program": "dft", "energy_above_hull_meV_per_atom": 327, "magnetic_order": "none"}, "notes_on_the_results": {"notes": ["A check of the slopes at some points suggests that the interpolation makes the holes about 8% too light."], "on_the_method": {"known_error": "We have no test on crystals of molecules or on bands as narrow as its electrons' and holes', whose masses depend strongly on the functional, and whose real carriers often hop as small polarons."}}, "run_times": {"this_property": ["r²SCAN+rVV10 single point with band energies, 7 runs (48 atoms, 16 k-points): from 6 s (bands at 2 k-points) to 56 s (bands at 261 k-points) on 16 vCPUs, summing to 3.8 min.", "BoltzTraP2, band interpolation and Boltzmann transport (48 atoms, 11 bands, 699 irreducible k-points): 14 s on 4 vCPUs (Intel Xeon).", "Together these used 61 vCPU-minutes."]}}